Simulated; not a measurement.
{"formula": "ZnP4", "space_group": "P4_12_12", "property": "point defect", "of": {"defect": "As on P's site", "site": ["P", "8b", 0.0122, 0.8988, 0.1251]}, "method": {"name": "HSE06 supercell at one k-point, with the atoms held where r²SCAN left them after a search in PBEsol, and corrected for its size", "program": "VASP 6.6.1, with our DFT code for the band gap and the permittivities, and pydefect 0.10.1 for the correction"}, "notes": ["VASP then ran HSE06 on one of the defect's structures and on the perfect cell, with the atoms held. Those are the states that were stable in r²SCAN or might become so, and the hybrid hasn't tested any other charge. The valence-band top is the perfect cell's highest level, moved by r²SCAN's step from its k-point to the true top, and the gap of 1.6 eV is HSE06's by our DFT code.", "An electron that might trap itself beside it wasn't sought. Only the nearest neighbours are listed, so longer bonds may be left out.", "The remaining notes are on the crystal's structure and ground state.", "The gap in r²SCAN is typically 20 to 30% too narrow, by our tests."], "values": {"host_band_gap_eV": 1.55, "stable_charges": [0], "transition_levels": []}, "structure": {"cell": {"a": 5.021, "c": 14.531}, "sites": [["Zn", "4a", 0.1969, 0.1969, 0], ["P", "8b", 0.0122, 0.8988, 0.1251], ["P", "8b", 0.0748, 0.6813, 0.799]], "relaxed_in": "r²SCAN", "starting_structure": "a calculated one from the Materials Project"}, "ground_state": {"method": "r²SCAN", "program": "our DFT code", "energy_above_hull_meV_per_atom": 49, "magnetic_order": "none"}, "notes_on_the_results": {"notes": ["Charges from +2 to −2 were calculated, in a supercell of 80 atoms whose images lie 10.0 Å apart. There, at one mean-value k-point, away from Γ, VASP relaxed 16 defect structures with PBEsol, and then, with r²SCAN, the best at each charge that the defect held. A relaxation stops, often at its first step in the second functional, once it is predicted to gain under 4 meV more in the first or 8 meV in the second, and that gain is counted. One that runs out of steps may have up to 50 meV left. The size correction (after Kumagai and Oba) uses a static permittivity of 18 to 76 by axis. Of two sites it is on the one that is lowest at a charge of 0, by 0.04 eV in PBEsol. Its other charges were started only there, and on another site its levels may differ.", "The defect is neutral at every Fermi level, with no level found in the gap. No positive state was found to be stable in the gap. No negative state was found to be stable in the gap.", "Counting from the valence-band top, the study from r²SCAN's energies, in the same gap, has no level in the gap.", "At a charge of 0, it has 2 P at 2.30 Å and 2 Zn at 2.59 Å, where P had 2 P at 2.19 Å and 2 Zn at 2.54 Å."], "on_the_method": {"known_error": "This sort of defect wasn't checked systematically, but donors' levels deeper than 0.1 eV were 0.3 eV from measured ones on average, and anion vacancies' 0.5 eV."}}, "run_times": {"this_property": ["Our DFT code, r²SCAN single point (20 atoms, 32 k-points): 12 s on 4 vCPUs (AMD EPYC).", "Our DFT code, HSE06 single point with band energies (20 atoms, 50 k-points, bands at 4 k-points): 4.1 min on 16 vCPUs (AMD EPYC).", "Our DFT code, r²SCAN single point with band energies (20 atoms, 50 k-points, bands at 4 k-points): 13 s on 4 vCPUs (AMD EPYC).", "Our DFT code, r²SCAN DFPT Γ-point phonons, permittivity and Born charges with their ground state (20 atoms, 72 k-points, further k-points of its own for the field's response): 92 s on 16 vCPUs (AMD EPYC).", "Our DFT code, r²SCAN DFPT Γ-point phonons with their ground state (20 atoms, 256 k-points): 2.6 min on 16 vCPUs (AMD EPYC).", "pydefect, finite-size charge corrections, 12 runs: 2 to 3 s each on 4 vCPUs (AMD EPYC), summing to 32 s.", "Its runs, timed or not, include those on the perfect crystal, and the semilocal search for the defect's structures."]}}